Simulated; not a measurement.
{"formula": "RbCe2Br7", "space_group": "Cmmm", "property": "Bader charges", "method": {"name": "r²SCAN+U (U = 1 eV on Ce), with Bader's analysis of the density", "program": "our DFT code", "known_error": "In our tests on over 100 crystals, our DFT code's and VASP's mean charges of an element differed by 0.01 e in the median, and by about 0.3 e at most, in perchlorates, where our DFT code's match a calculation with all the electrons."}, "notes": ["A Bader charge is not an oxidation state: in a salt it's usually smaller, and in an alloy it also counts how the atoms share the space.", "Our own script averages the atoms' charges, and gives any maximum of the density on a bond between two like atoms of a non-metal or metalloid to those atoms.", "The remaining notes are on the crystal's structure and ground state.", "In our tests on UO₂, CeO₂ and CeF₃, the gap in r²SCAN+U was about 1 to 3 eV too narrow (against the measured gaps in Chen and Kaltsoyannis, J. Phys. Chem. C 126, 11426, 2022; Lukens et al., Chemical Science, 2023; and Itoh et al., Journal of Luminescence, 2009).", "r²SCAN+U can choose the wrong magnetic order, or give one to a crystal that really has none."], "caution": "The crystal's structure or ground state is in some doubt; see the notes after the results.", "structure": {"cell": {"a": 9.309, "b": 14.766, "c": 5.807}, "sites": [["Rb", "2a", 0, 0, 0], ["Ce", "4j", 0, 0.3004, 0.5], ["Br", "2c", 0.5, 0, 0.5], ["Br", "4i", 0, 0.284, 0], ["Br", "8q", 0.1884, 0.136, 0.5]], "relaxed_in": "r²SCAN+U (U = 1 eV on Ce)", "starting_structure": "a calculated one from the Alexandria database"}, "values": {"mean_charges_e": {"Rb": 0.92, "Ce": 2.01, "Br": -0.71}, "mean_basin_volumes_Å3": {"Rb": 33.6, "Ce": 20.6, "Br": 41.3}}, "ground_state": {"method": "r²SCAN+U", "program": "our DFT code", "energy_above_hull_meV_per_atom": 50, "magnetic_order": "antiferromagnetic", "kind_of_order_is_decided_in_this_method": false}, "notes_on_the_results": {"notes": ["The basins leave out 9% of the cell, where the density is under 0.001 electrons per bohr³.", "The remaining notes are on the crystal's structure and ground state.", "The magnetic order is undecided, since the lowest states are too close to rank with confidence.", "The gap depends on the order: in r²SCAN+U and on the same k-points, another state, with a net moment of 2.0 μB per formula unit, has a gap that is 0.14 eV narrower."]}, "run_times": {"this_property": ["Our DFT code, r²SCAN+U single point with Bader charges (20 atoms, 48 k-points, spin-polarised): 52 s on 16 vCPUs (Intel Xeon)."]}}